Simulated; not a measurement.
{"formula": "Yb3Cu2O4Br2", "space_group": "I4/mmm", "property": "plasma frequency and Fermi velocity", "method": {"name": "r²SCAN+rVV10", "program": "The DFT code and BoltzTraP2 26.3.1", "known_error": "In our tests on 28 metals, its plasma frequencies missed the measured ones by 13% in the median and were mostly too high, most of all in the magnets Fe and FeSn, at 1.7 and 2.6 times the measured."}, "notes": ["BoltzTraP2 interpolated the bands from 741 irreducible k-points. The sums over the Fermi surface are at 300 K, without spin–orbit coupling. The plasma frequency is Drude's, unscreened. All electrons are taken to have one mean free path λ, which isn't calculated. Correlations that make electrons heavier are left out.", "These are the figures of the magnetic order that is given, and can change much with that order.", "The remaining notes are on the crystal's structure and ground state.", "r²SCAN+rVV10 can give a metal moments that are too large, or that the real one lacks, and can choose the wrong order."], "caution": "Some of these results are doubtful; see the notes after them.", "values": {"plasma_frequency_eV": 2.13, "rms_fermi_velocity_1e5_m_per_s": 1.27, "resistivity_times_mean_free_path_1e-16_ohm_m2": 32.9, "lowest_plasma_frequency_eV": 0.07, "highest_plasma_frequency_eV": 2.61, "resistivity_times_mean_free_path_along_best_axis_1e-16_ohm_m2": 22.0, "resistivity_times_mean_free_path_along_worst_axis_1e-16_ohm_m2": null, "spin_polarisation_of_current_percent": 39}, "structure": {"cell": {"a": 3.878, "c": 22.774}, "sites": [["Yb", "2a", 0, 0, 0], ["Yb", "4e", 0, 0, 0.1334], ["Cu", "4e", 0, 0, 0.4386], ["O", "8g", 0, 0.5, 0.0687], ["Br", "4e", 0, 0, 0.3048]], "relaxed_in": "r²SCAN+rVV10", "starting_structure": "a calculated one from the Alexandria database"}, "ground_state": {"method": "r²SCAN+rVV10", "program": "dft", "energy_above_hull_meV_per_atom": 251, "magnetic_order": "ferromagnetic", "kind_of_order_is_decided_in_this_method": false}, "notes_on_the_results": {"notes": ["The plasma frequency is 2.61 eV in the ab plane and 0.07 along c, with a root mean square of 2.13.", "The resistivity times λ is 22.0 × 10⁻¹⁶ Ω m² in the ab plane and 2600 along c, with a harmonic mean of 32.9. A product of over 999 isn't given as a value, since it is only rough, and the k-mesh's noise can make it far too low.", "The mean plasma frequency is 1.78 eV for the majority spin and 1.18 eV for the minority spin, which add in squares. In these sums the two spins have 0.05 and 1.62 states per eV and atom, with root-mean-square velocities of 6.04 and 0.72 × 10⁵ m/s. With one relaxation time, the current's spin polarisation is 39%, in favour of the majority spin.", "A plasma frequency under 0.2 eV may be mostly the k-mesh's noise.", "The remaining notes are on the crystal's structure and ground state.", "r²SCAN binds trivalent Yb too weakly, by about 0.6 eV for each Yb atom beyond its usual error, and divalent YbCl₂ by 0.4, in our tests against measurement. It also puts Yb's filled 4f levels too high, which narrows the gap of a compound of divalent Yb or closes it. r²SCAN binds monovalent Cu in oxides too weakly against divalent Cu and the metal, by about 0.1 eV for each Cu atom in our test against measurement. So it makes Cu₂O unstable against CuO and Cu, though the real one is stable. r²SCAN binds monovalent Cu in halides too weakly against divalent Cu and the metal, by 0.3 to 0.5 eV for each Cu atom in our tests against measurement. So it makes the real CuCl, CuBr and CuI unstable, and halides with less Cu too stable.", "The magnetic order is undecided, since the lowest states are too close to rank with confidence.", "With an open 4f shell on Yb, the crystal may really have a gap: in our tests r²SCAN left none in NaYbS₂, to which HSE06 gave 2.2 eV."]}, "run_times": {"this_property": ["r²SCAN+rVV10 single point with band energies, 8 runs (11 atoms, 1,600 k-points, spin-polarised): from 16 s (bands at 65 k-points) to 2.9 min (bands at 320 k-points) on 16 vCPUs, summing to 8.3 min.", "BoltzTraP2, band interpolation and Boltzmann transport, 4 runs (11 atoms, 13 bands): from 8 s (119 irreducible k-points) to 20 s (302 irreducible k-points) on 4 vCPUs (AMD EPYC), summing to 51 s.", "Together these used 2.3 vCPU-hours."]}}